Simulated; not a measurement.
{"formula": "Ba3Sr2Cu", "space_group": "C2/m", "property": "electric field gradients and quadrupole couplings", "method": {"name": "r²SCAN", "program": "dft", "known_error": "In our tests on 74 crystals, none a known magnet or with a U, 83 quadrupole couplings lay typically 10% from the measured ones, but small ones can be far off, and in four salts with nearly degenerate d orbitals Fe's Mössbauer splittings were mostly 1.6 to 3 times too large."}, "notes": ["The gradients are for atoms at rest. Vzz is the tensor's principal value of largest size. A coupling is the size of eQVzz/h, for the isotope's tabulated quadrupole moment Q (Stone, IAEA, INDC(NDS)-0833, 2021). A site's number counts its element's sites in the structure's order.", "The gradients are those of the magnetic state, whose order, uneven filling of the orbitals or slight distortion can give a site a gradient or an asymmetry that the structure's symmetry forbids. Where it makes a site's atoms differ, the largest is given. An NQR line leaves out the hyperfine field of that order, which would split it.", "The remaining notes are on the crystal's structure and ground state.", "The crystal's structure is within 0.1 Å of space group Immm.", "r²SCAN can give a metal moments that are too large, or that the real one lacks, and can choose the wrong order."], "caution": "Some of these results are doubtful; see the notes after them.", "structure": {"cell": {"a": 23.087, "b": 6.385, "c": 4.536, "beta": 101.1}, "sites": [["Ba", "2a", 0, 0, 0], ["Ba", "4i", 0.3984, 0, 0.3992], ["Sr", "4i", 0.2043, 0, 0.2039], ["Cu", "2b", 0, 0.5, 0]], "relaxed_in": "r²SCAN", "starting_structure": "a calculated one from the Alexandria database"}, "values": {"sites": {"Ba1": {"Vzz_1e21_V_per_m2": -6.2, "asymmetry": 0.63, "isotope": "137Ba", "quadrupole_coupling_size_MHz": 35.4, "highest_NQR_line_MHz": 18.8}, "Ba2": {"Vzz_1e21_V_per_m2": 3.09, "asymmetry": 0.24, "isotope": "137Ba", "quadrupole_coupling_size_MHz": 17.6, "highest_NQR_line_MHz": 8.9}, "Sr": {"Vzz_1e21_V_per_m2": -1.55, "asymmetry": 0.78, "isotope": "87Sr", "quadrupole_coupling_size_MHz": 11.4, "highest_NQR_line_MHz": 1.8}, "Cu": {"Vzz_1e21_V_per_m2": 0.88, "asymmetry": 0.79, "Vzz_axis": "along b (towards a neighbouring Ba)", "isotope": "63Cu", "quadrupole_coupling_size_MHz": 4.68, "highest_NQR_line_MHz": 2.57}}}, "ground_state": {"method": "r²SCAN", "program": "dft", "energy_above_hull_meV_per_atom": 80, "magnetic_order": "ferromagnetic", "kind_of_order_is_decided_in_this_method": false}, "notes_on_the_results": {"notes": ["At Cu, a coarser mesh of k-points changes the gradient by 6%.", "By Löwdin's projections, Cu's d orbitals hold 9.77 electrons, and dxy + dx²−y² − (dxz + dyz)/2 − dz² is 0.00, with z along the axis of Vzz. These counts move charge from anions to cations, so they compare only between sites with like neighbours, and to about 0.03 electron. A positive imbalance makes Vzz more positive, but uneven p orbitals, which aren't counted, often outweigh it.", "At Ba1, Ba2 and Sr, a coarser mesh of k-points may change the gradient by up to a quarter, or by 0.04 × 10²¹ V/m² where it is small.", "The remaining notes are on the crystal's structure and ground state.", "The crystal's relaxation began in space group C2/c with 12 atoms in the primitive cell, and ended within 0.03 Å of the higher symmetry of space group C2/m.", "The magnetic order is undecided, since a rougher run with opposed spins, which are slight within the atomic spheres, ended near or below parallel spins and wasn't followed up."]}, "run_times": {"this_property": ["r²SCAN single point with electric field gradients, 2 runs (12 atoms, spin-polarised): 2.7 min (162 k-points) and 4.1 min (315 k-points) on 16 vCPUs (AMD EPYC).", "r²SCAN single point (12 atoms, 162 k-points, spin-polarised): 3.1 min on 16 vCPUs (AMD EPYC).", "Together these used 2.7 vCPU-hours."]}}